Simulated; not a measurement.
{"formula": "LaMgZn2In", "space_group": "I-4m2", "property": "relaxed structure and formation energy", "method": {"name": "r²SCAN", "program": "dft", "known_error": "On alloys and other crystals with few anions or none in our tests, it missed measured formation enthalpies by 0.05 eV per atom and volumes by 1.5% on average. Its competing phases and elements may have used any of our builds. Put on one zero, their energies agreed within 0.13 meV per atom in nine of ten, but about one magnetic run in fifty ended in another state."}, "notes": ["A learned potential took the relaxation's first steps, and DFT finished it. No distortion of lower symmetry was looked for, except any that an order of spins or orbitals brings, so the crystal may be unstable against one.", "The hull is built from a list of measured and predicted phases of these elements, in the same method. Most of those were relaxed by a learned potential and then loosely by DFT, which in a few left the potential's cell as it was.", "The states at the Fermi level are averaged over about 0.1 eV.", "Our list of phases has no other structure of this formula, so none was compared."], "structure": {"cell": {"a": 4.429, "c": 11.463}, "sites": [["La", "2a", 0, 0, 0], ["Mg", "2c", 0, 0.5, 0.25], ["Zn", "4e", 0, 0, 0.3939], ["In", "2d", 0, 0.5, 0.75]], "relaxed_in": "r²SCAN", "before_relaxation": {"source": "a calculated one from the Alexandria database", "space_group": "I-4m2", "cell": {"a": 4.443, "c": 11.582}, "sites": [["La", "2a", 0, 0, 0], ["Mg", "2c", 0, 0.5, 0.25], ["Zn", "4e", 0, 0, 0.3941], ["In", "2d", 0, 0.5, 0.75]]}}, "values": {"formation_energy_eV_per_atom": -0.435, "energy_above_hull_meV_per_atom": 0, "cohesive_energy_eV_per_atom": 2.63, "band_gap_eV": 0.0, "states_at_fermi_level_per_eV_per_atom": 0.48, "unenhanced_sommerfeld_coefficient_mJ_per_K2_per_mol_of_atoms": 1.13, "density_g_per_cm3": 6.04, "volume_Å3_per_atom": 22.49, "magnetic_order": "none", "dimensions_of_bonding": 3, "is_polar": false, "nearest_neighbours_Å": {"Zn–Zn": 2.43, "Mg–Zn": 2.76, "Zn–In": 2.76, "La–Zn": 3.36}, "neighbours": {"La": "8 Zn at 3.36 Å, 4 Mg at 3.62 Å and 4 In at 3.62 Å", "Mg": "4 Zn at 2.76 Å, 4 In at 3.13 Å and 4 La at 3.62 Å [distorted cuboctahedron]", "Zn": "1 Zn at 2.43 Å, 2 Mg at 2.76 Å, 2 In at 2.76 Å and 4 La at 3.36 Å", "In": "4 Zn at 2.76 Å, 4 Mg at 3.13 Å and 4 La at 3.62 Å [distorted cuboctahedron]"}, "lowest_mixture_of_other_formulas": [{"formula": "LaMgZn5", "space_group": "Pnma", "share_of_atoms": 0.467, "formation_energy_eV_per_atom": -0.319, "structure_is_by_analogy": true}, {"formula": "La3Mg4In4", "space_group": "Immm", "share_of_atoms": 0.367, "formation_energy_eV_per_atom": -0.523, "structure_is_from": "Alexandria"}, {"formula": "LaZn2In2", "space_group": "I4/mmm", "share_of_atoms": 0.167, "formation_energy_eV_per_atom": -0.514, "structure_is_by_analogy": true}], "energy_above_that_mixture_meV_per_atom": -8}, "notes_on_the_results": {"notes": ["The formation energy is relative to double hcp La, hcp Mg, hcp Zn and tetragonal In.", "The relaxed crystal is itself among the listed phases, one from Alexandria.", "No lower state came from starting with parallel or opposed spins."]}, "run_times": {"relaxation_and_ground_state": ["The learned potential PET-MAD, first guess at the structure, which DFT may not use (5 atoms): 15 s on 4 vCPUs (Intel Xeon).", "r²SCAN single point, 8 runs: from 8 s (5 atoms, 288 k-points, light settings) to 20 s (10 atoms, 144 k-points, spin-polarised, light settings) on 4 vCPUs (AMD EPYC), summing to 1.8 min.", "r²SCAN single point (10 atoms, 144 k-points, spin-polarised, light settings): 12 s on 16 vCPUs (AMD EPYC).", "r²SCAN relaxation (5 atoms, 400 k-points, 5 steps): 15 s on 4 vCPUs (AMD EPYC).", "r²SCAN single point with band energies (5 atoms, 400 k-points, bands at 184 k-points): 16 s on 4 vCPUs (AMD EPYC).", "Together these used 13 vCPU-minutes."]}}